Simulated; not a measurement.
{"formula": "MgZnSe2", "space_group": "I-42d", "property": "piezoelectric response", "method": {"name": "r²SCAN+rVV10, from the Berry phases and stresses of strained cells, the Born charges and the vibrations at Γ, at 0 K, with the response to a field in r²SCAN", "program": "dft", "known_error": "In our tests of r²SCAN on three crystals like wurtzite, d₃₃ was 2 to 20% from the measured one, and a soft crystal's coefficients, or those whose electrons' and atoms' parts largely cancel, can be much further off."}, "notes": ["The coefficients are the independent ones of one domain, in Voigt's notation, with x along a and y in the plane of a and b. e is for a held strain, and d for a free crystal.", "The remaining notes are on the crystal's structure and ground state.", "The gap in r²SCAN+rVV10 is typically 20 to 30% too narrow, by our tests."], "caution": "Some of these results are doubtful; see the notes after them.", "values": {"largest_longitudinal_e_C_per_m2": 0.18, "largest_longitudinal_d_pC_per_N": 2.9, "largest_shear_d_pC_per_N": 5.8, "size_of_hydrostatic_d_pC_per_N": 0.0, "largest_longitudinal_g_mV_m_per_N": 41.8, "largest_thickness_coupling_k2_percent": 0.5, "largest_shear_thickness_coupling_k2_percent": 1.2, "largest_clamped_film_e31f_C_per_m2": 0.17, "largest_harvesting_figure_GPa": 0.4, "e_C_per_m2": {"e14": 0.15, "e36": 0.17}, "d_pC_per_N": {"d14": 4.8, "d36": 5.8}, "elastic_constants_GPa": {"C11": 76.8, "C12": 49.6, "C13": 50.4, "C33": 74.2, "C44": 32.0, "C66": 29.9}}, "structure": {"cell": {"a": 5.8, "c": 11.514}, "sites": [["Mg", "4a", 0, 0, 0], ["Zn", "4b", 0, 0, 0.5], ["Se", "8d", 0.2657, 0.25, 0.125]], "relaxed_in": "r²SCAN+rVV10", "starting_structure": "a calculated one from the Alexandria database"}, "ground_state": {"method": "r²SCAN+rVV10", "program": "dft", "energy_above_hull_meV_per_atom": 25, "magnetic_order": "none"}, "notes_on_the_results": {"notes": ["The longitudinal e is largest in size along (x, y, z) = (0.58, 0.58, 0.58), at +0.18 C/m². Of that, −0.63 comes from the electrons with the atoms held, and +0.81 from the atoms' shifts.", "A plate's most nearly longitudinal thickness vibration has a coupling k² of up to 0.5%, with the plate's normal along (x, y, z) = (0.58, 0.58, 0.58). Along it, the static permittivity with the cell held is 7.9, and the stiffness against stretching is 100 GPa. A shear thickness vibration's k² is up to 1.2%, with the normal along (x, y, z) = (0.71, 0.00, 0.70). Its motion is along (x, y, z) = (0.00, 1.00, 0.00), with an e of 0.16 C/m² in size and a stiffness at zero field of 30.9 GPa. The static permittivity along that normal is 7.9.", "In a film that its substrate holds in the plane, the transverse coefficient e₃₁,f, which is the charge on its faces for a stretch in the plane, is up to 0.17 C/m² in size, with the film's normal along c. With that normal, e₃₁,f is −0.17 C/m² for a stretch along (x, y, z) = (0.71, −0.71, 0.00), against +0.17 for one across that. Of the −0.17, +0.54 comes from the electrons with the atoms held, and −0.71 from the atoms' shifts, to which the vibration at 210 cm⁻¹ (58% Se and 42% Zn, by kinetic energy) gives −0.39. The harvesting figure e₃₁,f²/ε is up to 0.4 GPa, with the normal along c, where the film's relative permittivity is 7.9.", "In size, the largest longitudinal d is 2.9 pC/N, along (x, y, z) = (0.58, 0.58, 0.58). The largest voltage coefficient g of a plate with electrodes on its faces, which is d over the free crystal's permittivity, both along its normal, is 41.8 mV m/N, along (x, y, z) = (0.58, 0.58, 0.57). The largest shear coefficient of any cut is 5.8 pC/N in size, with the field along c, and the shear in the plane normal to the field. The crystal isn't polar, so an equal pressure on all sides gives no polarisation.", "The electrons' and the atoms' parts largely cancel, so e and the figures that follow from it are rough."]}, "run_times": {"this_property": ["r²SCAN+rVV10 finite-difference Γ-point phonons with their ground state (8 atoms, 75 k-points): 30 s on 16 vCPUs (AMD EPYC).", "r²SCAN DFPT permittivity and Born charges with their ground state (8 atoms, 75 k-points, 75-point k-mesh for the density and further k-points of its own for the field's response): 34 s on 4 vCPUs (AMD EPYC).", "r²SCAN+rVV10 single point with Berry-phase polarisation, 5 runs (8 atoms, 5×5×5 k-mesh): 40 to 69 s each on 4 vCPUs (AMD EPYC), summing to 4.5 min.", "Together these used 28 vCPU-minutes."]}}